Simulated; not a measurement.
{"material": "NiAl(110) on Sc₂O₃(110) (bixbyite structure)", "family": "metal films on oxides and halides", "design": {"metal": "NiAl(110)", "substrate": "Sc2O3(110)"}, "interface": "NiAl(110) on Sc₂O₃(110) (bixbyite structure)", "metal_structure": "caesium chloride", "model": "A clean film on a clean face, at 0 K. It is strained to a common cell with at least six of its atoms to a layer, and never to a smaller one or a multiple of that, even where the two lattices match, so it usually meets the face at many different sites. The work of adhesion is the work to part them, or twice the metal's surface energy if that is less. The contact angle follows from it by the Young–Dupré equation.", "method": "r²SCAN+rVV10 with PAW at 450 eV, in the DFT code. The learned potential PET-MAD searched for the face's reconstruction and the film's placing, and DFT relaxed the lowest that it found, with the ceramic's lower half held and the film's outer layers rigid. There is no dipole correction. Each material's crystal and surface energy, and an insulator's band edges, were calculated once beforehand, and aren't among this design's timed runs.", "check_against_measurements": {"summary": "The work of adhesion was compared with published wetting, mostly read at second hand (Harding 1970, Ogino 1973, Li 1992, Gladkikh 2015, and others). Nearly all is of liquid drops, whose works were divided by 0.78, the median ratio of the liquids' measured tensions to the calculated surface energies. On 46 pairs, changes were 0.73 J/m² off, against 0.84 for predicting none, but changes of substrate alone were no better than predicting none, and Fe, Co and Ni on silica came out about 1 J/m² too low. So the least change is supported only for a change of metal. A single contact angle, fitted to all pairs, does better, at 0.60. Pairs that reacted in the laboratory were left out, though some are allowed here, such as Ti on MgO. The angle was not scored, and the height and the barrier are unchecked. Three pairs that were found later, on Y₂O₃ and BaTiO₃, were missed by 0.4 to 0.6 J/m², and leave those figures nearly as they are. Only 16 of the listed crystals were compared, so the rest are unchecked, as are films of Sb, Bi and compounds.", "properties": {"work of adhesion": {"bar": "missed, with an error in a change of 0.73 J/m² where at most 0.45 was allowed, and 73% of signs right where 80% were needed", "least_change_taken_as_resolved": "0.8 J/m²"}}, "failed": {"a work of adhesion's change between two substrates": "an error in a change of 0.68 J/m², against a bar of 0.45 and 0.60 for predicting no change"}}, "warnings": ["The film is perfectly ordered, and none of its elements is let gather at a face. Its contact angle is only formal."], "work_of_adhesion_J_per_m2": 1.11, "work_to_part_J_per_m2": 1.11, "work_to_part_before_sides_relax_J_per_m2": 1.67, "work_to_part_by_PET_MAD_J_per_m2": 0.76, "given_back_as_sides_relax_J_per_m2": {"film": 0.3, "ceramic": 0.26}, "contact_angle_degrees": 117, "metal_surface_energy_J_per_m2": 2.0, "ceramic_surface_energy_mean_of_both_faces_J_per_m2": 1.65, "first_layer_above_highest_ceramic_atom_angstrom": 2.12, "first_layer_to_nearest_ceramic_atom": {"Al–Sc": {"least_angstrom": 2.81, "mean_angstrom": 3.09, "film_atoms": 6, "film_atoms_near_the_least": 4, "near_means_within_angstrom": 0.35}, "Al–O": {"least_angstrom": 1.89, "mean_angstrom": 2.53, "film_atoms": 6, "film_atoms_near_the_least": 3, "near_means_within_angstrom": 0.35}, "Ni–Sc": {"least_angstrom": 2.58, "mean_angstrom": 3.09, "film_atoms": 6, "film_atoms_near_the_least": 2, "near_means_within_angstrom": 0.35}, "Ni–O": {"least_angstrom": 2.01, "mean_angstrom": 3.03, "film_atoms": 6, "film_atoms_near_the_least": 1, "near_means_within_angstrom": 0.35}}, "in_the_top_angstrom_of_a_cell_of_the_bare_face": "6 O and 4 Sc", "area_angstrom2": 68.1, "film_principal_strains": [-0.0086, -0.0086], "angle_as_laid_between_film_shortest_in_plane_bond_and_face_shortest_repeat_degrees": 15.8, "k_mesh": [3, 3, 1], "electron_barrier_with_HSE06_edges_eV": 2.04, "ceramic_HSE06_gap_on_its_mesh_eV": 5.7, "barrier_range_over_the_middle_atoms_eV": 0.36, "barrier_definition": "The bulk's HSE06 conduction edge, lined up on the electrostatic potential at the slab's middle atoms, less the slab's r²SCAN+rVV10 Fermi level. The range is the span of those atoms' line-ups. That span is between single sites of a thin, relaxed slab, and isn't the mean's error. In 173 test designs the innermost atoms alone moved the mean by at most about 0.25 eV.", "bulk_HSE06_and_r2SCAN_edges_seconds_on_16_CPUs": 738, "crystals": ["NiAl is indexed in Pm-3m, with a = 2.857 Å, as DFT relaxed it. It started from the Crystallography Open Database's entry 9008802, which PET-MAD relaxed first."], "structure_relaxed_by_PET_MAD": {"cell_angstrom": [[-2.833, 8.012, 0.0], [-8.498, 0.0, 0.0], [0.0, 0.0, 31.886]], "elements": ["Sc", "O", "O", "O", "Sc", "Sc", "O", "O", "O", "Sc", "O", "Sc", "O", "O", "Sc", "Sc", "O", "O", "Sc", "O", "Sc", "O", "O", "O", "Sc", "Sc", "O", "O", "O", "Sc", "O", "Sc", "O", "O", "Sc", "Sc", "O", "O", "Sc", "O", "Sc", "O", "O", "O", "Sc", "Sc", "O", "O", "O", "Sc", "O", "Sc", "O", "O", "Sc", "Sc", "O", "O", "Sc", "O", "Sc", "O", "O", "O", "Sc", "Sc", "O", "O", "O", "Sc", "O", "Sc", "O", "O", "Sc", "Sc", "O", "O", "Sc", "O", "Al", "Al", "Al", "Al", "Al", "Al", "Ni", "Ni", "Ni", "Ni", "Ni", "Ni", "Al", "Al", "Al", "Al", "Al", "Al", "Ni", "Ni", "Ni", "Ni", "Ni", "Ni", "Al", "Al", "Al", "Al", "Al", "Al", "Ni", "Ni", "Ni", "Ni", "Ni", "Ni", "Al", "Al", "Al", "Al", "Al", "Al", "Ni", "Ni", "Ni", "Ni", "Ni", "Ni"], "positions_angstrom": [[-7.443, 5.086, 5.617], [-3.142, 1.201, 5.5], [-3.72, 6.732, 5.508], [-8.065, 7.026, 5.58], [-4.467, 2.662, 5.794], [-10.151, 6.725, 5.796], [-7.642, 0.672, 5.874], [-9.337, 4.728, 5.83], [-6.386, 3.327, 5.669], [-1.221, 0.722, 5.96], [-3.653, 3.979, 7.0], [-6.903, 7.855, 7.01], [-6.36, 5.746, 7.156], [-9.188, 2.316, 7.304], [-4.261, 5.977, 7.326], [-7.137, 2.012, 7.245], [-5.024, 1.665, 7.42], [-2.196, 6.198, 7.683], [-1.625, 4.112, 7.621], [-4.843, 7.965, 7.674], [-4.477, 3.147, 8.888], [-7.681, 0.73, 8.933], [-7.677, 7.304, 8.915], [-6.605, 3.238, 8.996], [-6.884, 5.288, 9.134], [-1.202, 1.279, 9.107], [-8.908, 4.862, 9.195], [-4.722, 5.174, 9.267], [-2.437, 3.002, 9.269], [-9.705, 6.878, 9.362], [-2.162, 0.096, 10.507], [-6.889, 1.864, 10.559], [-4.737, 2.042, 10.587], [-2.42, 5.863, 10.77], [-7.082, 8.01, 10.808], [-1.422, 4.009, 10.836], [-8.91, 2.149, 10.91], [-6.601, 5.97, 11.083], [-4.452, 6.153, 11.085], [-9.168, 7.912, 11.157], [-1.609, 1.142, 12.317], [-8.917, 5.0, 12.426], [-6.597, 2.809, 12.43], [-2.416, 3.127, 12.496], [-10.125, 6.728, 12.558], [-4.458, 2.725, 12.574], [-4.734, 4.773, 12.69], [-3.657, 0.73, 12.724], [-3.662, 7.282, 12.756], [-6.879, 4.867, 12.82], [-9.329, 8.024, 13.993], [-9.716, 3.86, 14.039], [-0.675, 1.76, 14.105], [-6.322, 6.332, 14.26], [-7.081, 2.012, 14.298], [-4.255, 6.012, 14.328], [-2.184, 5.67, 14.386], [-5.0, 2.239, 14.612], [-4.474, 0.145, 14.475], [-7.679, 4.014, 14.629], [-10.184, 7.13, 15.801], [-4.846, 4.746, 16.031], [-2.027, 3.25, 15.878], [-3.799, 7.256, 15.99], [-1.204, 1.274, 16.088], [-6.861, 5.26, 16.069], [-3.277, 0.871, 16.142], [-7.554, 1.195, 16.254], [-8.126, 6.957, 16.15], [-4.029, 2.869, 16.405], [-7.769, 4.059, 17.39], [-4.0, 5.81, 17.668], [-10.46, 6.011, 17.466], [-5.165, 1.798, 17.949], [-1.355, 4.111, 17.604], [-7.192, 7.968, 17.541], [-6.085, 6.351, 17.963], [-0.884, 2.076, 18.147], [-7.263, 2.253, 17.958], [-3.384, 3.864, 18.131], [-10.282, 5.468, 20.31], [-11.253, 7.97, 20.3], [-14.985, 6.465, 19.813], [-12.29, 10.461, 20.006], [-16.084, 9.528, 19.883], [-16.978, 12.019, 20.396], [-8.036, 4.584, 20.376], [-8.764, 7.402, 20.37], [-12.677, 6.033, 20.492], [-9.905, 10.007, 20.529], [-13.786, 8.539, 20.404], [-14.556, 11.524, 20.156], [-8.441, 5.996, 22.32], [-9.394, 8.64, 22.376], [-13.18, 7.358, 22.383], [-10.358, 11.373, 22.392], [-14.156, 10.037, 22.226], [-12.225, 4.632, 22.343], [-12.719, 11.98, 22.294], [-10.808, 6.662, 22.395], [-14.592, 5.378, 22.341], [-11.789, 9.364, 22.319], [-15.537, 8.009, 22.343], [-16.494, 10.636, 22.343], [-10.349, 5.333, 24.366], [-11.294, 8.004, 24.366], [-15.071, 6.668, 24.366], [-12.238, 10.675, 24.366], [-16.015, 9.339, 24.366], [-16.959, 12.01, 24.366], [-7.989, 4.665, 24.366], [-8.933, 7.336, 24.366], [-12.71, 6.001, 24.366], [-9.877, 10.007, 24.366], [-13.654, 8.672, 24.366], [-14.598, 11.342, 24.366], [-8.461, 6.001, 26.386], [-9.405, 8.672, 26.386], [-13.182, 7.336, 26.386], [-10.349, 11.342, 26.386], [-14.126, 10.007, 26.386], [-12.238, 4.665, 26.386], [-12.71, 12.01, 26.386], [-10.821, 6.668, 26.386], [-14.598, 5.333, 26.386], [-11.766, 9.339, 26.386], [-15.543, 8.004, 26.386], [-16.487, 10.675, 26.386]]}, "structure_relaxed_by_DFT": {"cell_angstrom": [[-2.833, 8.012, 0.0], [-8.498, 0.0, 0.0], [0.0, 0.0, 31.886]], "elements": ["Sc", "O", "O", "O", "Sc", "Sc", "O", "O", "O", "Sc", "O", "Sc", "O", "O", "Sc", "Sc", "O", "O", "Sc", "O", "Sc", "O", "O", "O", "Sc", "Sc", "O", "O", "O", "Sc", "O", "Sc", "O", "O", "Sc", "Sc", "O", "O", "Sc", "O", "Sc", "O", "O", "O", "Sc", "Sc", "O", "O", "O", "Sc", "O", "Sc", "O", "O", "Sc", "Sc", "O", "O", "Sc", "O", "Sc", "O", "O", "O", "Sc", "Sc", "O", "O", "O", "Sc", "O", "Sc", "O", "O", "Sc", "Sc", "O", "O", "Sc", "O", "Al", "Al", "Al", "Al", "Al", "Al", "Ni", "Ni", "Ni", "Ni", "Ni", "Ni", "Al", "Al", "Al", "Al", "Al", "Al", "Ni", "Ni", "Ni", "Ni", "Ni", "Ni", "Al", "Al", "Al", "Al", "Al", "Al", "Ni", "Ni", "Ni", "Ni", "Ni", "Ni", "Al", "Al", "Al", "Al", "Al", "Al", "Ni", "Ni", "Ni", "Ni", "Ni", "Ni"], "positions_angstrom": [[-7.443, 5.086, 5.617], [-3.142, 1.201, 5.5], [-3.72, 6.732, 5.508], [-8.065, 7.026, 5.58], [-4.467, 2.662, 5.794], [-10.151, 6.725, 5.796], [-7.642, 0.672, 5.874], [-9.337, 4.728, 5.83], [-6.386, 3.327, 5.669], [-1.221, 0.722, 5.96], [-3.653, 3.979, 7.0], [-6.903, 7.855, 7.01], [-6.36, 5.746, 7.156], [-9.188, 2.316, 7.304], [-4.261, 5.977, 7.326], [-7.137, 2.012, 7.245], [-5.024, 1.665, 7.42], [-2.196, 6.198, 7.683], [-1.625, 4.112, 7.621], [-4.843, 7.965, 7.674], [-4.477, 3.147, 8.888], [-7.681, 0.73, 8.933], [-7.677, 7.304, 8.915], [-6.605, 3.238, 8.996], [-6.884, 5.288, 9.134], [-1.202, 1.279, 9.107], [-8.908, 4.862, 9.195], [-4.722, 5.174, 9.267], [-2.437, 3.002, 9.269], [-9.705, 6.878, 9.362], [-2.162, 0.096, 10.507], [-6.889, 1.864, 10.559], [-4.737, 2.042, 10.587], [-2.42, 5.863, 10.77], [-7.082, 8.01, 10.808], [-1.422, 4.009, 10.836], [-8.91, 2.149, 10.91], [-6.601, 5.97, 11.083], [-4.452, 6.153, 11.085], [-9.168, 7.912, 11.157], [-1.615, 1.142, 12.325], [-8.911, 5.001, 12.405], [-6.599, 2.809, 12.416], [-2.42, 3.133, 12.484], [-10.126, 6.725, 12.566], [-4.46, 2.724, 12.582], [-4.73, 4.773, 12.679], [-3.655, 0.728, 12.717], [-3.66, 7.283, 12.748], [-6.876, 4.868, 12.827], [-9.324, 8.028, 13.974], [-9.707, 3.859, 14.037], [-0.67, 1.762, 14.084], [-6.319, 6.341, 14.246], [-7.08, 2.015, 14.299], [-4.253, 6.013, 14.336], [-2.178, 5.669, 14.372], [-5.0, 2.243, 14.595], [-4.472, 0.153, 14.492], [-7.675, 4.019, 14.609], [-10.183, 7.142, 15.794], [-4.837, 4.743, 16.004], [-2.015, 3.256, 15.859], [-3.802, 7.265, 15.965], [-1.199, 1.28, 16.092], [-6.85, 5.286, 16.076], [-3.273, 0.873, 16.134], [-7.552, 1.197, 16.226], [-8.12, 6.988, 16.145], [-4.015, 2.873, 16.403], [-7.769, 4.043, 17.321], [-3.995, 5.807, 17.665], [-10.468, 5.999, 17.419], [-5.162, 1.811, 17.928], [-1.332, 4.12, 17.594], [-7.183, 7.982, 17.562], [-6.092, 6.336, 17.928], [-0.881, 2.077, 18.107], [-7.246, 2.257, 17.94], [-3.362, 3.86, 18.101], [-10.278, 5.478, 20.293], [-11.25, 7.956, 20.264], [-14.988, 6.418, 19.794], [-12.304, 10.42, 19.962], [-16.078, 9.518, 19.922], [-16.986, 12.007, 20.372], [-8.056, 4.536, 20.339], [-8.759, 7.392, 20.324], [-12.68, 6.033, 20.467], [-9.915, 10.001, 20.502], [-13.798, 8.509, 20.362], [-14.537, 11.535, 20.082], [-8.447, 5.986, 22.268], [-9.402, 8.623, 22.321], [-13.188, 7.352, 22.336], [-10.366, 11.36, 22.351], [-14.163, 10.028, 22.159], [-12.232, 4.611, 22.285], [-12.724, 11.967, 22.243], [-10.823, 6.654, 22.365], [-14.6, 5.383, 22.305], [-11.798, 9.353, 22.282], [-15.543, 7.998, 22.29], [-16.506, 10.611, 22.312], [-10.36, 5.322, 24.315], [-11.304, 7.993, 24.315], [-15.081, 6.657, 24.315], [-12.248, 10.663, 24.315], [-16.026, 9.328, 24.315], [-16.97, 11.999, 24.315], [-7.999, 4.654, 24.315], [-8.944, 7.325, 24.315], [-12.72, 5.99, 24.315], [-9.888, 9.996, 24.315], [-13.665, 8.66, 24.315], [-14.609, 11.331, 24.315], [-8.471, 5.99, 26.335], [-9.416, 8.66, 26.335], [-13.193, 7.325, 26.335], [-10.36, 11.331, 26.335], [-14.137, 9.996, 26.335], [-12.248, 4.654, 26.335], [-12.721, 11.999, 26.335], [-10.832, 6.657, 26.335], [-14.609, 5.322, 26.335], [-11.776, 9.328, 26.335], [-15.553, 7.993, 26.335], [-16.498, 10.663, 26.335]]}, "run_times": ["search of a film's placings with PET-MAD (128 atoms): 116 s on 16 vCPUs (AMD EPYC).", "r²SCAN+rVV10 relaxation of a slab, 5 runs (48 to 128 atoms): 44 to 550 s each on 16 vCPUs (AMD EPYC, Intel Xeon).", "r²SCAN+rVV10 levels of a slab (128 atoms): 77 s on 16 vCPUs (Intel Xeon)."]}